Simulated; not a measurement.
{"formula": "Ca3Pd3Sn", "space_group": "Cmcm", "property": "Bader charges", "method": {"name": "r²SCAN, with Bader's analysis of the density", "program": "our DFT code", "known_error": "In our tests on over 100 crystals, our DFT code's and VASP's mean charges of an element differed by 0.01 e in the median, and by about 0.3 e at most, in perchlorates, where our DFT code's match a calculation with all the electrons."}, "notes": ["Sites are numbered by element in the order of the structure's list, and are given only where an element's atoms differ by 0.05 e or more.", "A Bader charge is not an oxidation state: in a salt it's usually smaller, and in an alloy it also counts how the atoms share the space.", "Our own script averages the atoms' charges, and gives any maximum of the density on a bond between two like atoms of a non-metal or metalloid to those atoms.", "Electrons between the atoms, as in an electride, count as an atom's unless the density has a maximum there.", "The values leave out spin–orbit coupling."], "values": {"mean_charges_e": {"Ca": 1.37, "Pd": -1.23, "Sn": -0.41}, "charges_of_unlike_sites_e": {"Pd1": -1.43, "Pd2": -1.13}, "mean_basin_volumes_Å3": {"Ca": 14.8, "Pd": 29.5, "Sn": 30.0}}, "structure": {"cell": {"a": 4.363, "b": 10.694, "c": 13.974}, "sites": [["Ca", "4c", 0, 0.0125, 0.25], ["Ca", "8f", 0, 0.2924, 0.1042], ["Pd", "4c", 0, 0.7258, 0.25], ["Pd", "8f", 0, 0.419, 0.5935], ["Sn", "4a", 0, 0, 0]], "relaxed_in": "r²SCAN", "starting_structure": "a calculated one from the Alexandria database"}, "ground_state": {"method": "r²SCAN", "program": "our DFT code", "energy_above_hull_meV_per_atom": 36, "magnetic_order": "none"}, "run_times": {"this_property": ["Our DFT code, r²SCAN single point with Bader charges (14 atoms, 288 k-points): 23 s on 16 vCPUs (Intel Xeon)."]}}